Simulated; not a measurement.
{"formula": "In4Se3", "space_group": "Pnnm", "property": "sound speeds, the Debye temperature, and rough estimates of the thermal conductivity", "method": {"name": "Christoffel's equation for sound, starting from the crystal as relaxed in PBEsol", "program": "dft", "run_in": "PBEsol", "by_quantity": ["Debye temperature, longitudinal speed of sound, transverse speed of sound: PBEsol, from the elastic constants"], "in_general": "The elastic constants, from strained cells in the ground state's own method, give the speeds and the Debye temperature. Cahill's model gives the conductivity of a glass, and Slack's formula a rough one for the crystal, with no scattering calculated and the anharmonicity guessed from Poisson's ratio. In our test on 51 measured crystals, with r²SCAN's elastic constants, Slack's was typically off by a factor of 2.6, either way. The ground state's own program gives the stresses. Our own scripts fit the elastic constants to them, and apply the published formulas."}, "structure": {"cell": {"a": 12.247, "b": 15.006, "c": 4.117}, "sites": [["In", "4g", 0.0233, 0.1841, 0], ["In", "4g", 0.1027, 0.4233, 0], ["In", "4g", 0.1437, 0.0275, 0], ["In", "4g", 0.1611, 0.7067, 0], ["Se", "4g", 0.3442, 0.4169, 0], ["Se", "4g", 0.3516, 0.0902, 0], ["Se", "4g", 0.3629, 0.7692, 0]], "relaxed_in": "PBEsol", "starting_structure": "a calculated one from the Materials Project"}, "values": {"longitudinal_sound_speed_of_a_polycrystal_in_km/s": 3.09, "shear_sound_speed_of_a_polycrystal_in_km/s": 1.7, "Debye_mean_of_the_sound_speeds_in_km/s": 1.88, "highest_sound_speed_in_any_direction_in_km/s": 3.48, "lowest_sound_speed_in_any_direction_in_km/s": 1.27, "acoustic_impedance_of_a_polycrystal_in_MRayl": 18.9, "Debye_temperature_from_the_elastic_constants_in_K": 186, "least_lattice_thermal_conductivity_at_300_K_by_Cahill's_model_in_W/(m_K)": 0.39, "lattice_thermal_conductivity_at_300_K_by_Slack's_formula_in_W/(m_K)": 0.8}, "notes_on_the_results": {"notes": ["Sound, from the elastic constants by the DFT code's PBEsol: in a polycrystal 3.09 km/s lengthwise and 1.70 in shear, from a bulk modulus of 34.8 GPa, a shear modulus of 17.8 GPa and a density of 6.11 g/cm³. Its acoustic impedance is 18.9 MRayl.", "The three waves' speeds in km/s are 3.23, 1.71 and 1.63 along a; 2.62, 2.18 and 1.71 along b; 3.27, 2.18 and 1.63 along c. Over all directions they range from 1.27 to 3.48.", "Debye temperature: 186 K, from a mean speed of 1.88 km/s, which is over the single crystal's directions and weights the slowest waves most.", "Cahill's model gives 0.39 W/(m K) at 300 K for the conductivity that its lattice would have as a glass, which is roughly the least that it could have.", "Slack's formula gives 0.79 W/(m K) at 300 K, for 28 atoms in the primitive cell and a Grüneisen parameter of 1.67, which is only guessed from Poisson's ratio, 0.28. No scattering of phonons was calculated."]}, "run_times": {"this_calculation": ["PBEsol relaxation in a fixed cell for the elastic constants, 7 runs (28 atoms, 300 k-points): from 1.7 min (3 steps) to 10 min (6 steps) on 16 vCPUs, summing to 43 min.", "PBEsol single point for the elastic constants (28 atoms, 300 k-points): 42 s on 16 vCPUs (AMD EPYC).", "Together these used 12 vCPU-hours."]}}